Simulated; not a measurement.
{"material": "amorphous SiO₂/largely crystalline HfO₂ with an oxide layer of 50% Ce and 50% In", "family": "dipole layers between amorphous silica and largely crystalline hafnia", "design": {"dopant": "Ce", "codopant": "In", "share": 50}, "added_cations_1e14_per_cm2": {"Ce": 3.63, "In": 3.63}, "method": "Learned potentials made this structure. NEP89 quenched the two films, and PET-MAD relaxed them, and then, with every mass set to 25 u, melted the middle of the stack at 5000 K, held it at 3200 K for 4.5 ps, cooled it to 1400 K in 9 ps and then to 100 K, and relaxed it. r²SCAN at 500 eV (PAW, Γ point, dipole correction) then relaxed it for up to 12 steps, towards 0.12 eV/Å. Atoms tagged 0 stayed where the potentials put them, and those tagged 2 moved as one body. The undoped stacks' and crystalline oxides' values were calculated beforehand in the DFT code, with the same PAW files. A threshold shift is the vacuum step of a blank, which is the same stack with a layer of HfO₂, less this stack's.", "check_against_measurements": "This method missed its check: for six elements, differences between mean shifts were 0.32 V off, where 0.25 was allowed and predicting no change gives 0.44. That supports a large change's direction, and not its size. The other quantities are unchecked. No measured shift was compared for Ce. No measured shift was compared for In.", "limits": "There is no silicon channel, gate metal or fixed charge, and the layer was put at the interface by hand. The potentials have no explicit long-range electrostatics. PET-MAD's energies favour large dipoles more than r²SCAN's do, so it probably exaggerates differences between layers. The slab's free faces can set its gap. The melt's height is fixed by an assumed volume for each oxide, which the added thickness mostly repeats.", "note": "This is one small glass. Its step scatters from glass to glass by 0.6 to 1.2 V, depending on the layer, so only the mean of many is a prediction. A state's shares are as the DFT code divides it among the atoms, and another division would give other shares.", "zero_of_the_shifts": "The blank only adds HfO₂ to HfO₂, which should shift nothing, yet its vacuum step lies 0.26 ± 0.05 V from that of the stack with no layer, for an unknown cause. So the zero of these shifts is unsure by about that much, and those from the blank were mostly more negative than the measured ones.", "threshold_shift_of_all_cells_V": {"mean": -0.339, "standard_error": 0.061, "cells": 121, "mean_from_the_stack_with_no_layer": -0.083}, "r2SCAN": {"vacuum_step_hafnia_less_silica_eV": -1.609, "slab_gap_eV": 1.727, "highest_filled_state_shares": {"O": 0.93, "Si": 0.01, "Hf": 0.04, "In": 0.0, "Ce": 0.01}, "lowest_empty_state_shares": {"O": 0.04, "Si": 0.0, "Hf": 0.0, "In": 0.0, "Ce": 0.95}, "threshold_shift_V": -0.249, "largest_force_left_eV_per_angstrom": 0.801, "dopants": {"Ce": {"effective_coordination_number": 5.38, "oxygen_bond_angstrom": 2.25, "share_of_its_oxygens_on_Si": 0.43, "share_of_its_oxygens_on_Hf": 0.65}, "In": {"effective_coordination_number": 4.41, "oxygen_bond_angstrom": 2.099, "share_of_its_oxygens_on_Si": 0.47, "share_of_its_oxygens_on_Hf": 0.53}}, "Si_O_Si_bridges": 38, "oxygens_on_one_Si": 20, "O_O_bonds": 0}, "structure_from_the_learned_potentials": {"cell_angstrom": [10.5, 10.5, 29.0], "elements": "O O Si O Si O O O O O Si Si O O O O O O O Si O O Si O O O O O Si O O O O Si O Si O Si O O Si O O O Si O O O Si O Si Si Si Si Si O O O O O O O O O Si Si Si Si O Si O Si Hf O O O Hf Hf O O O O O O Hf Hf O O O O O O O O O O O O O O O Hf Hf O O Hf Hf O O Hf Hf O O O Hf O O Hf Hf Hf O Hf O O O O O Hf O O Hf Hf O Hf O O O O Hf Hf O O Hf Hf O O O O O In In O O O In Ce O O Ce O O Ce In O Ce O", "tags": "0001001101111000001110110011010100000101011001001011111111001111100000001122122121212221211112212222221121111222212211221121211222112111121211121111111111111111111111", "positions_angstrom": [[3.497, 2.172, 6.12], [4.709, 10.22, 8.447], [0.591, 2.062, 8.482], [7.465, 2.616, 9.161], [2.102, 1.363, 6.13], [1.678, 7.81, 5.022], [0.603, 2.215, 10.114], [1.543, 10.154, 16.124], [9.574, 1.588, 8.138], [8.533, 0.574, 10.391], [6.83, 4.01, 9.618], [4.228, 10.308, 14.515], [5.397, 3.854, 10.371], [1.025, 2.388, 5.464], [9.637, 4.157, 6.213], [4.038, 8.484, 5.674], [7.383, 0.137, 8.089], [5.687, 0.768, 6.28], [4.548, 6.383, 10.719], [4.121, 4.752, 10.684], [10.285, 6.202, 10.257], [10.448, 8.305, 8.755], [4.483, 1.02, 9.407], [7.768, 4.745, 10.739], [1.365, 6.654, 7.403], [8.922, 6.267, 7.833], [8.106, 7.745, 9.788], [2.338, 7.698, 9.67], [2.509, 8.99, 5.78], [6.547, 9.266, 11.286], [2.26, 10.498, 5.255], [1.182, 9.735, 11.32], [4.19, 7.248, 8.051], [8.236, 1.189, 8.957], [9.948, 6.637, 5.487], [6.011, 10.142, 7.421], [7.526, 5.428, 5.793], [3.599, 6.705, 9.425], [5.747, 3.474, 6.195], [5.396, 0.982, 10.765], [4.978, 2.168, 6.734], [0.063, 2.026, 15.89], [2.384, 1.159, 12.478], [4.911, 2.234, 8.377], [9.001, 5.64, 6.342], [2.837, 5.259, 18.229], [5.216, 6.1, 6.155], [1.629, 1.094, 7.678], [9.328, 1.388, 14.929], [0.963, 3.523, 7.842], [7.779, 8.243, 11.301], [9.43, 7.068, 9.16], [1.841, 5.74, 14.265], [2.605, 0.066, 11.321], [7.555, 5.409, 12.249], [3.089, 5.119, 9.367], [3.146, 9.142, 14.242], [10.213, 1.174, 13.533], [6.573, 4.87, 8.248], [2.074, 9.091, 7.333], [5.406, 10.442, 13.381], [2.957, 0.89, 9.947], [8.045, 2.292, 14.786], [6.275, 7.841, 18.991], [5.352, 10.18, 11.778], [6.244, 4.941, 6.641], [4.938, 7.596, 6.682], [1.471, 7.997, 8.328], [6.199, 8.6, 6.955], [1.042, 6.544, 5.804], [1.518, 5.007, 5.52], [0.704, 3.779, 6.239], [10.001, 9.436, 19.825], [2.624, 2.798, 16.838], [6.347, 6.571, 22.163], [9.847, 4.048, 21.973], [2.824, 3.912, 19.787], [8.097, 5.456, 22.455], [8.092, 9.335, 23.909], [1.13, 7.779, 17.063], [6.347, 4.046, 21.971], [4.749, 6.297, 16.73], [2.846, 6.57, 22.164], [6.254, 5.085, 18.448], [4.596, 5.456, 22.455], [1.095, 0.208, 22.441], [8.1, 6.896, 23.975], [2.737, 6.648, 15.272], [9.846, 1.327, 22.155], [1.104, 0.162, 20.374], [8.965, 5.521, 13.073], [9.132, 8.874, 11.958], [4.421, 5.348, 20.334], [4.594, 9.336, 23.913], [4.596, 6.895, 23.978], [1.121, 5.14, 20.347], [6.344, 9.299, 21.959], [4.594, 4.082, 23.924], [9.846, 6.573, 22.153], [4.594, 1.64, 23.969], [9.847, 9.302, 21.957], [6.347, 8.045, 23.545], [9.353, 6.258, 14.883], [2.819, 0.5, 18.307], [2.846, 9.296, 21.959], [4.696, 6.578, 18.649], [6.449, 3.764, 19.877], [9.907, 5.102, 18.272], [8.119, 2.765, 19.52], [1.095, 5.456, 22.454], [9.847, 8.044, 23.54], [1.097, 4.082, 23.926], [1.096, 1.639, 23.972], [10.427, 8.022, 14.418], [2.846, 8.045, 23.546], [2.845, 1.323, 22.153], [0.641, 3.531, 12.708], [2.865, 8.524, 16.204], [9.846, 2.789, 23.553], [6.346, 2.789, 23.551], [1.017, 2.777, 19.162], [10.214, 9.111, 16.226], [8.095, 4.082, 23.927], [7.99, 5.247, 15.964], [2.844, 4.046, 21.97], [0.518, 5.292, 15.107], [6.135, 0.518, 18.211], [4.594, 0.207, 22.439], [1.091, 6.895, 23.975], [6.346, 1.323, 22.157], [3.586, 4.711, 16.295], [1.138, 1.388, 17.567], [8.096, 1.64, 23.973], [2.736, 9.563, 19.79], [1.536, 6.285, 12.753], [4.561, 2.897, 19.347], [9.291, 7.735, 19.11], [1.095, 9.335, 23.911], [9.771, 3.866, 19.829], [8.096, 0.21, 22.44], [8.161, 10.304, 20.3], [3.523, 8.25, 18.372], [6.366, 9.715, 19.667], [2.846, 2.789, 23.549], [8.839, 7.608, 16.42], [4.58, 10.291, 20.368], [8.97, 10.432, 15.478], [5.175, 3.508, 16.152], [7.169, 6.979, 12.106], [10.105, 0.676, 11.559], [6.836, 3.869, 14.96], [6.458, 4.613, 13.108], [3.858, 9.55, 11.517], [1.239, 8.191, 19.913], [0.912, 6.55, 18.706], [1.006, 4.445, 11.013], [4.604, 9.861, 16.08], [3.094, 4.096, 11.691], [1.811, 2.292, 14.159], [3.733, 1.337, 14.827], [2.798, 4.386, 14.412], [8.041, 6.367, 18.065], [0.461, 8.023, 12.385], [8.105, 5.186, 20.341], [4.583, 1.461, 17.224], [10.248, 10.385, 18.039]]}, "structure_after_r2SCAN": {"cell_angstrom": [10.5, 10.5, 29.0], "elements": "O O Si O Si O O O O O Si Si O O O O O O O Si O O Si O O O O O Si O O O O Si O Si O Si O O Si O O O Si O O O Si O Si Si Si Si Si O O O O O O O O O Si Si Si Si O Si O Si Hf O O O Hf Hf O O O O O O Hf Hf O O O O O O O O O O O O O O O Hf Hf O O Hf Hf O O Hf Hf O O O Hf O O Hf Hf Hf O Hf O O O O O Hf O O Hf Hf O Hf O O O O Hf Hf O O Hf Hf O O O O O In In O O O In Ce O O Ce O O Ce In O Ce O", "tags": "0001001101111000001110110011010100000101011001001011111111001111100000001122122121212221211112212222221121111222212211221121211222112111121211121111111111111111111111", "positions_angstrom": [[3.497, 2.172, 6.12], [4.709, 10.22, 8.447], [0.591, 2.062, 8.482], [7.476, 2.618, 9.124], [2.102, 1.363, 6.13], [1.678, 7.81, 5.022], [0.625, 2.223, 10.103], [1.727, 10.406, 15.8], [9.574, 1.588, 8.138], [8.524, 0.62, 10.407], [6.87, 4.01, 9.596], [4.431, 10.296, 14.457], [5.466, 3.864, 10.391], [1.025, 2.388, 5.464], [9.637, 4.157, 6.213], [4.038, 8.484, 5.674], [7.383, 0.137, 8.089], [5.687, 0.768, 6.28], [4.536, 6.352, 10.697], [4.15, 4.713, 10.625], [10.303, 6.345, 10.342], [10.448, 8.305, 8.755], [4.457, 1.025, 9.389], [7.88, 4.77, 10.638], [1.365, 6.654, 7.403], [8.922, 6.267, 7.833], [8.069, 7.756, 9.691], [2.328, 7.664, 9.671], [2.509, 8.99, 5.78], [6.548, 9.274, 11.162], [2.26, 10.498, 5.255], [1.194, 9.66, 11.244], [4.19, 7.248, 8.051], [8.236, 1.189, 8.957], [9.948, 6.637, 5.487], [6.011, 10.142, 7.421], [7.526, 5.428, 5.793], [3.592, 6.672, 9.406], [5.747, 3.474, 6.195], [5.389, 1.009, 10.724], [4.978, 2.168, 6.734], [0.098, 2.101, 15.84], [2.41, 1.022, 12.498], [4.911, 2.234, 8.377], [9.001, 5.64, 6.342], [3.028, 5.342, 18.051], [5.216, 6.1, 6.155], [1.629, 1.094, 7.678], [9.358, 1.396, 14.929], [0.963, 3.523, 7.842], [7.753, 8.251, 11.2], [9.424, 7.081, 9.144], [1.961, 5.604, 14.04], [2.604, -0.004, 11.285], [7.684, 5.443, 12.145], [3.13, 5.082, 9.3], [3.419, 9.076, 14.176], [10.194, 1.198, 13.502], [6.573, 4.87, 8.248], [2.074, 9.091, 7.333], [5.559, 10.427, 13.281], [2.934, 0.842, 9.932], [8.047, 2.272, 14.895], [6.472, 7.973, 18.775], [5.379, 10.192, 11.698], [6.244, 4.941, 6.641], [4.938, 7.596, 6.682], [1.471, 7.997, 8.328], [6.199, 8.6, 6.955], [1.042, 6.544, 5.804], [1.518, 5.007, 5.52], [0.704, 3.779, 6.239], [10.154, 9.562, 19.633], [2.738, 2.872, 16.674], [6.508, 6.727, 21.967], [10.008, 4.204, 21.777], [2.956, 4.021, 19.606], [8.258, 5.612, 22.259], [8.253, 9.491, 23.713], [1.46, 7.893, 16.814], [6.508, 4.202, 21.775], [4.681, 6.624, 16.555], [3.007, 6.726, 21.968], [6.386, 5.268, 18.2], [4.757, 5.612, 22.259], [1.256, 0.364, 22.245], [8.261, 7.052, 23.779], [2.944, 6.538, 14.94], [10.007, 1.483, 21.959], [1.251, 0.326, 20.159], [9.125, 5.632, 12.901], [9.132, 8.841, 11.849], [4.614, 5.498, 20.161], [4.755, 9.492, 23.717], [4.757, 7.051, 23.782], [1.293, 5.315, 20.146], [6.504, 9.455, 21.763], [4.756, 4.238, 23.728], [10.008, 6.729, 21.957], [4.755, 1.796, 23.774], [10.008, 9.458, 21.761], [6.508, 8.201, 23.35], [9.55, 6.37, 14.734], [2.985, 0.614, 18.125], [3.007, 9.452, 21.763], [4.888, 6.704, 18.521], [6.581, 3.951, 19.671], [10.074, 5.23, 18.062], [8.249, 2.96, 19.285], [1.256, 5.612, 22.258], [10.008, 8.2, 23.344], [1.258, 4.238, 23.73], [1.257, 1.795, 23.776], [10.59, 8.071, 14.095], [3.007, 8.201, 23.35], [3.006, 1.479, 21.958], [0.761, 3.476, 12.731], [3.297, 8.297, 16.048], [10.007, 2.945, 23.357], [6.507, 2.944, 23.355], [1.162, 2.92, 19.028], [10.586, 9.241, 15.877], [8.256, 4.238, 23.731], [8.098, 5.46, 15.759], [3.005, 4.202, 21.774], [0.658, 5.334, 14.99], [6.3, 0.605, 18.018], [4.755, 0.363, 22.243], [1.252, 7.051, 23.779], [6.507, 1.479, 21.961], [3.673, 4.772, 16.112], [1.267, 1.47, 17.471], [8.257, 1.796, 23.778], [2.9, 9.701, 19.624], [1.634, 6.135, 12.536], [4.723, 3.05, 19.164], [9.483, 7.826, 19.001], [1.256, 9.49, 23.716], [9.902, 4.04, 19.634], [8.257, 0.366, 22.244], [8.32, 10.458, 20.096], [3.74, 8.363, 18.317], [6.531, 9.837, 19.49], [3.007, 2.945, 23.353], [9.248, 7.677, 16.311], [4.752, 10.45, 20.176], [9.052, 10.42, 15.448], [5.29, 3.672, 16.027], [7.191, 6.985, 12.023], [10.048, 0.456, 11.623], [6.991, 3.945, 14.888], [6.644, 4.605, 13.014], [3.899, 9.522, 11.457], [1.399, 8.348, 19.714], [1.066, 6.715, 18.498], [1.03, 4.3, 10.992], [4.852, 9.859, 16.0], [3.126, 3.999, 11.592], [1.894, 2.145, 14.184], [3.967, 1.34, 14.754], [2.851, 4.233, 14.281], [8.234, 6.538, 17.855], [0.437, 7.772, 12.004], [8.244, 5.354, 20.135], [4.74, 1.519, 17.035], [10.481, 10.409, 17.825]]}, "run_times": ["melt and quench of 2 cells with the learned potential PET-MAD, 64 runs (166 atoms): 2,064 to 6,425 s each on 4 vCPUs (AMD EPYC, Intel Xeon).", "r²SCAN relaxation, 127 runs (166 atoms): 439 to 4,465 s each on 16 vCPUs (AMD EPYC, Intel Xeon).", "HSE06 single point, 4 runs (166 atoms): 802 to 1,595 s each on 16 vCPUs (AMD EPYC, Intel Xeon).", "r²SCAN relaxation, with no result as it passed its time limit: 21,604 s on 16 vCPUs (AMD EPYC)."]}